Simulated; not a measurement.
{"formula": "SrPbTe2", "space_group": "P4/mmm", "property": "spin–orbit splittings at the band edges", "method": {"name": "r²SCAN with spin–orbit coupling", "program": "dft", "known_error": "In our tests on 11 semiconductors with no atom heavier than tellurium, r²SCAN's split-off energies were typically 5% under the measured ones (in Carrier and Wei, arXiv:cond-mat/0403409), while its gaps are usually too narrow, and its spin splittings have had only one test against measurement (Sakano et al., arXiv:1205.3005)."}, "notes": ["The bands, and so the gap, were made self-consistent with spin–orbit coupling, with no atom moved.", "The crystal has an inversion, which with time reversal keeps every level twofold, so no band's spins are split.", "The remaining notes are on the crystal's structure and ground state.", "Without spin–orbit coupling, the gap in r²SCAN+rVV10 of a compound of Pb, Bi or Po can be far wider than the real one, as it is in PbTe and Bi₂Te₃.", "With spin–orbit coupling a gap in r²SCAN+rVV10 is usually too narrow, so it needn't be nearer the real one than the gap without."], "structure": {"cell": {"a": 4.653, "c": 6.588}, "sites": [["Sr", "1a", 0, 0, 0], ["Pb", "1d", 0.5, 0.5, 0.5], ["Te", "1b", 0, 0, 0.5], ["Te", "1c", 0.5, 0.5, 0]], "relaxed_in": "r²SCAN+rVV10", "starting_structure": "a calculated one from the Open Quantum Materials Database"}, "values": {"r²SCAN_gap_without_the_coupling_eV": 1.42, "r²SCAN_gap_with_the_coupling_eV": 0.41, "valence_top_at": "R", "conduction_bottom_at": "R", "valence_spin_splitting_meV": 0, "valence_spin_splitting_coefficient_α_eV_Å": 0, "conduction_spin_splitting_meV": 0, "conduction_spin_splitting_coefficient_α_eV_Å": 0}, "ground_state": {"method": "r²SCAN+rVV10", "program": "dft", "energy_above_hull_meV_per_atom": 8, "magnetic_order": "none"}, "notes_on_the_results": {"notes": ["Without the coupling, the conduction edge at R has three levels within 327 meV. With it, the second pair of levels there lies 1.38 eV higher than the first, and the third 1.65 eV higher. The closest fit to one threefold level has a split-off energy of 1.50 eV. That doesn't count as a value, since levels so far apart may be unrelated, and fit by chance.", "Without the coupling, the valence edge isn't a threefold level that lies clear of the other bands, so it gets no split-off energy."]}, "run_times": {"this_property": ["r²SCAN single point, 2 runs (4 atoms): 4 s (64 k-points) and 5 s (256 k-points) on 4 vCPUs (AMD EPYC).", "r²SCAN single point with band energies, 2 runs (4 atoms, 64 k-points): 5 s (bands at 32 k-points) and 12 s (bands at 66 k-points) on 4 vCPUs.", "r²SCAN+SOC single point with band energies (4 atoms, 64 k-points, with a search for the band edges over many further k-points): 10 s on 16 vCPUs (AMD EPYC).", "Together these used 4.4 vCPU-minutes."]}}